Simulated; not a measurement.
{"formula": "Ga2CrS4", "space_group": "P-1", "property": "a calculation that gave no result", "of": {"calculation": "spin-polarised G₀W₀", "settings": {"start": "HSE06"}}, "method": {"name": "spin-polarised G₀W₀, for the crystal as relaxed in r²SCAN+rVV10", "program": "VASP 6.6.1"}, "notes": ["The remaining notes are on the crystal's structure and ground state.", "The crystal's structure is within 0.1 Å of space group C2/m.", "r²SCAN+rVV10 can choose the wrong magnetic order, or give one to a crystal that really has none."], "caution": "The crystal's structure or ground state is in some doubt; see the notes after the results.", "structure": {"cell": {"a": 3.61, "b": 3.656, "c": 12.233, "alpha": 93.98, "beta": 90.06, "gamma": 119.01}, "sites": [["Ga", "2i", 0.3655, 0.73, 0.7122], ["Cr", "1a", 0, 0, 0], ["S", "2i", 0.3135, 0.6326, 0.3703], ["S", "2i", 0.3378, 0.6689, 0.8912]], "relaxed_in": "r²SCAN+rVV10", "starting_structure": "a calculated one from the Materials Project"}, "ground_state": {"method": "r²SCAN+rVV10", "program": "our DFT code", "energy_above_hull_meV_per_atom": 62, "magnetic_order": "antiferromagnetic", "kind_of_order_is_decided_in_this_method": false}, "notes_on_the_results": {"notes": ["GW on this cell needed more memory than we give it.", "The remaining notes are on the crystal's structure and ground state.", "The crystal's relaxation began in space group P-3m1 with 7 atoms in the primitive cell, and didn't keep that symmetry.", "Learned potentials relaxed some other structures of this formula and put them higher, and DFT didn't calculate them, so one may still be lower.", "The magnetic order is undecided, since the states that were compared may fill their orbitals differently.", "Calculated moments can open a gap as narrow as this crystal's in one that is really a metal, as r²SCAN's do in TaSe₂, though a real gap may also be wider."]}, "run_times": {"this_calculation": ["VASP, G₀W₀@HSE06 quasiparticle energies with ground states in r²SCAN and HSE06 (14 atoms, 4 k-points, 720 bands, 100 eV screening cutoff, spin-polarised): 43 min on 16 vCPUs (AMD EPYC).", "VASP, G₀W₀@HSE06 quasiparticle energies with ground states in r²SCAN and HSE06, out of memory (14 atoms, 16 k-points, 100 eV screening cutoff, spin-polarised): 46 min on 32 vCPUs (AMD EPYC).", "Together these used 36 vCPU-hours."]}}